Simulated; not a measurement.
{"formula": "WAl12", "space_group": "Im-3", "property": "optical response and colour of a metal", "method": {"name": "r²SCAN", "program": "dft", "known_error": "In our tests on 21 metals, its reflectance near 633 nm missed the measured one by 4 percentage points in the median, but by 19 to 28 in copper, TiN and AuAl₂, and in an earlier test by 38 in VN."}, "notes": ["The spectrum is that of independent particles, without local fields or spin–orbit coupling. The free electrons' damping isn't calculated, but taken as 0.1 eV. The transitions between bands are smeared by 0.1 eV, and their lifetimes, which would smooth peaks and dips, are left out.", "A reflectance is a flat surface's at normal incidence, and the colour is that of its mirror reflection in daylight. They and ε are means over polarisations. The film is free-standing and has that mean ε, and the sunlight is AM1.5G. The sphere is far smaller than the wavelength, and a value for a range is a mean over photon energy.", "The lowest plasmon is taken as the first energy at which ε₁ rises through zero with an ε₂ under 2, or under 5 if that zero is sharp. The strongest peak of energy loss can lie far higher. Over 8 eV ε₁ often grazes zero, so the plasmon can be many eV wide, and another zero could have counted. Its energy hasn't been tested against measurement."], "values": {"unscreened_plasma_energy_of_free_electrons_eV": 3.7, "lowest_plasmon_eV": 17.15, "interband_onset_eV": null, "reflectance_percent": {"450 nm": 71, "550 nm": 69, "633 nm": 70, "650 nm": 70}, "permittivity_at_633_nm": {"ε1": -11, "ε2": 47}, "interband_ε2": {"0.5 eV": 82, "0.75 eV": 68, "1 eV": 95, "1.25 eV": 62, "1.5 eV": 56, "2 eV": 45, "3 eV": 22, "5 eV": 6.7}, "plasmonic_quality_−ε1/ε2_at_633_nm": 0.23, "colour_CIELAB": {"L*": 87, "a*": 1, "b*": -1, "C*": 2}, "sunlight_absorbed_by_an_opaque_piece_percent": 30, "daylight_through_a_10_nm_film_percent": 9, "absorption_of_a_small_sphere_in_water_um2_per_um3": {"400 to 700 nm": 7.1, "700 to 1350 nm": 2.3}, "mean_interband_ε2_from_800_to_2500_nm": 72}, "structure": {"cell": {"a": 7.539}, "sites": [["W", "2a", 0, 0, 0], ["Al", "24g", 0, 0.1869, 0.3075]], "relaxed_in": "r²SCAN", "starting_structure": "a calculated one from the Materials Project"}, "ground_state": {"method": "r²SCAN", "program": "dft", "energy_above_hull_meV_per_atom": 17, "magnetic_order": "none"}, "notes_on_the_results": {"notes": ["The mean ε₁ first rises through zero at 0.39 eV, but with an ε₂ of 109 that is too damped to count as a plasmon. The lowest zero that is sharp, or has little loss, is the plasmon at 17.15 eV.", "Up to 8 eV, the mean ε₂ of the transitions between bands has a local peak of 95 at 1.0 eV. It is already over 1 at 0.3 eV, the lowest energy that is looked at, so no onset is given. A clear window, in which it stays under 1 just above the plasmon, is looked for only where the plasmon lies under 5 eV.", "The absorption of a small sphere of it in water has no strong, clear peak between 0.5 and 5 eV, but rises to 47 μm² per μm³ by 5 eV. The sphere's plasmon needs ε₁ near −3.5 and a small ε₂."]}, "run_times": {"this_property": ["r²SCAN single point with independent-particle optics (13 atoms, 256 k-points, 69 empty bands): 2.1 min on 4 vCPUs (AMD EPYC)."]}}